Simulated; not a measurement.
{"material": "Mg₅Ga₂ on Si(001)", "family": "metallic compounds on silicon and germanium", "design": {"semiconductor": "Si", "face": "(001)", "contact": "Mg5Ga2"}, "name": "Mg₅Ga₂ on Si(001)", "semiconductor": "Si", "semiconductor_face": "(001)", "contact": "Mg5Ga2", "contact_structure": "relaxed from COD 1522852", "contact_space_group": "Ibam", "spin": "none, so any magnetic order is left out", "terminating_element": null, "segregated_element": null, "method": "Periodic cells of alternating semiconductor and contact, each with two interfaces and its own orientation of the contact, which takes the strain. The learned potential PET-MAD chose each cell's endings and arrangement. Our DFT code then relaxed all but the semiconductor's middle in r²SCAN (PAW, 480 eV). A barrier joins r²SCAN's Fermi level to the bulk's HSE06 band edges through the electrostatic potential in that middle, with spin–orbit coupling in the valence edge. It and the interface energy are means of the cell's two interfaces. The interface energy is against the bulk semiconductor and the strained contact, whose strain energy is the learned potential's, at the chemical potentials given, which are in the middle of any range that is left free, and against the pure element for any added atoms. That with no reservoir has each cell at the potentials that favour it least, of those that the two crystals allow. A relaxation has settled once its forces are under 0.12 eV/Å and the next step promises under 0.03 eV, or once they are under 0.35 eV/Å and two steps have gained under 0.03 eV.", "check_against_measurements": {"summary": "This method failed its comparison with measurements on such contacts. Against published barriers of 12 compound contacts on Si and Ge, half of them sputtered nitrides and most with one reading, it was 0.30 eV off (root mean square). The difference between two contacts was 0.36 eV off, which is worse than the 0.26 eV of predicting none, and had the right sign in only 7 of 18 pairs that differ by 0.2 eV or more. Three of the nitrides, including the worst miss, had an amorphous layer at the interface, which the calculation lacks, but it fails without them too. SiGe and interface energies are unchecked. So these values are this method's, and aren't known to be a real contact's.", "properties": {}}, "notes": ["every interface is clean and at 0 K; the search lets the outer 3 to 4 Å of each crystal mix, which for a reactive metal can take up most or all of the contact, as that may be only 11 Å thick", "the search is short and can miss the lowest arrangement, and the barriers have no image lowering or band bending", "the k-mesh is shifted to leave out the zone's centre, so states at a band's very edge aren't sampled; a negative barrier means that the Fermi level lies in the band, and its size is rough", "VASP supplied the band edges' small steps from the k-mesh to the true extrema, and the spin–orbit shift"], "electron_barrier_eV": 0.3, "hole_barrier_eV": 0.82, "hse06_band_gap_eV": 1.12, "interface_energy_J_per_m2": 0.81, "interface_energy_with_no_reservoir_J_per_m2": 0.84, "values_are": "means over the cells", "cells_without_a_result": 0, "barrier_standard_error_eV": 0.08, "barrier_standard_error_is": "from the 0.14 eV by which such a contact's cells usually scatter", "chemical_potentials_against_the_elements_eV": {"Si": 0.0, "Mg": -0.1, "Ga": -0.25}, "cells": [{"contact_face": "(110)", "contact_strains_percent": [3.6, -6.2], "area_angstrom2": 88.8, "formula": "Ga21Mg57Si98", "electron_barrier_eV": 0.33, "hole_barrier_eV": 0.79, "interface_energy_J_per_m2": 0.77, "k_mesh": [4, 2, 1], "largest_force_eV_per_angstrom": 0.04, "relaxation_settled": true, "thickest_mixed_layer_angstrom": 0.7, "contact_atoms": 78, "contact_atoms_over_3.6_angstrom_from_the_semiconductors": 53, "structure_from_the_learned_potential": {"lattice_angstrom": [[-7.693, 0.0, 0.0], [-3.846, -11.539, 0.0], [0.535, 1.259, 39.975]], "species": ["Mg", "Mg", "Mg", "Mg", "Ga", "Ga", "Mg", "Mg", "Mg", "Mg", "Ga", "Mg", "Ga", "Mg", "Mg", "Mg", "Si", "Si", "Mg", "Si", "Mg", "Si", "Si", "Si", "Si", "Si", "Si", "Si", "Si", "Si", "Si", "Si", "Si", "Si", "Si", "Si", "Si", "Si", "Si", "Si", "Si", "Si", "Si", "Si", "Si", "Si", "Si", "Si", "Si", "Si", "Si", "Si", "Si", "Si", "Si", "Si", "Si", "Si", "Si", "Si", "Si", "Si", "Si", "Si", "Si", "Si", "Si", "Si", "Si", "Si", "Si", "Si", "Si", "Si", "Si", "Si", "Si", "Si", "Si", "Si", "Si", "Si", "Si", "Si", "Si", "Si", "Si", "Si", "Si", "Si", "Si", "Si", "Si", "Si", "Si", "Si", "Si", "Si", "Si", "Si", "Si", "Si", "Si", "Si", "Si", "Si", "Si", "Si", "Si", "Si", "Si", "Mg", "Si", "Si", "Si", "Si", "Ga", "Si", "Mg", "Mg", "Mg", "Mg", "Mg", "Ga", "Mg", "Ga", "Mg", "Mg", "Mg", "Mg", "Ga", "Ga", "Mg", "Mg", "Mg", "Mg", "Mg", "Mg", "Ga", "Ga", "Mg", "Mg", "Mg", "Mg", "Ga", "Ga", "Mg", "Mg", "Mg", "Mg", "Mg", "Mg", "Ga", "Ga", "Mg", "Mg", "Mg", "Mg", "Ga", "Ga", "Mg", "Mg", "Mg", "Mg", "Mg", "Mg", "Ga", "Ga", "Mg", "Mg", "Mg", "Mg", "Ga", "Ga", "Mg", "Mg"], "cartesian_positions_angstrom": [[-6.198, -8.82, -15.497], [-4.3, -3.025, -15.342], [-5.241, -5.938, -15.29], [-3.345, -0.179, -15.224], [-6.966, -3.624, -14.766], [-8.824, -9.345, -14.678], [-3.743, -9.941, -14.015], [-1.888, -4.124, -13.844], [-2.649, -7.022, -13.838], [-0.782, -1.391, -13.633], [-5.326, -7.762, -13.154], [-7.372, -6.038, -13.021], [-3.393, -1.826, -12.85], [-9.129, -11.437, -12.693], [-6.29, -10.347, -12.473], [-4.961, -4.178, -12.421], [-7.558, -3.745, -11.676], [-3.833, -11.406, -11.59], [-8.586, -8.25, -11.592], [-3.603, -7.719, -11.446], [-2.381, -3.631, -10.884], [-7.76, -5.789, -10.316], [-7.653, -1.825, -10.263], [-3.827, -1.254, -10.262], [-3.912, -5.727, -10.263], [-7.681, -10.327, -10.116], [-3.828, -9.616, -10.107], [-5.722, -1.87, -8.907], [-5.838, -5.772, -8.911], [-1.967, -5.762, -8.874], [-1.9, -1.823, -8.854], [-5.792, -9.657, -8.818], [-9.582, -9.69, -8.793], [-5.758, -3.835, -7.56], [-5.81, -7.684, -7.518], [-1.942, -3.817, -7.519], [-9.595, -7.698, -7.504], [-5.767, -0.039, -7.426], [-5.727, -11.515, -7.406], [-7.695, -7.687, -6.118], [-7.684, -3.828, -6.162], [-3.857, -7.701, -6.155], [-3.86, -3.842, -6.144], [-3.834, -0.006, -6.099], [0.025, -0.008, -6.072], [-7.693, -5.77, -4.76], [-7.693, -1.923, -4.76], [-3.846, -5.77, -4.76], [-3.846, -1.923, -4.76], [-7.693, -9.616, -4.76], [-3.846, -9.616, -4.76], [-5.77, -9.616, -3.4], [-5.77, -5.77, -3.4], [-9.616, -9.616, -3.4], [-1.923, -5.77, -3.4], [-1.923, -1.923, -3.4], [-5.77, -1.923, -3.4], [-5.77, -7.693, -2.04], [-5.77, -3.846, -2.04], [-9.616, -7.693, -2.04], [-1.923, -3.846, -2.04], [-1.923, 0.0, -2.04], [-5.77, 0.0, -2.04], [0.0, 0.0, -0.68], [-3.846, -7.693, -0.68], [-3.846, 0.0, -0.68], [-7.693, -7.693, -0.68], [-7.693, -3.846, -0.68], [-3.846, -3.846, -0.68], [-3.846, -9.616, 0.68], [-3.846, -5.77, 0.68], [-7.693, -9.616, 0.68], [-7.693, -5.77, 0.68], [-7.693, -1.923, 0.68], [-3.846, -1.923, 0.68], [-5.77, -1.923, 2.04], [-9.616, -9.616, 2.04], [-1.923, -1.923, 2.04], [-5.77, -9.616, 2.04], [-5.77, -5.77, 2.04], [-1.923, -5.77, 2.04], [-5.77, 0.0, 3.4], [-9.616, -7.693, 3.4], [-1.923, 0.0, 3.4], [-5.77, -7.693, 3.4], [-5.77, -3.846, 3.4], [-1.923, -3.846, 3.4], [-3.846, -3.846, 4.76], [-3.846, 0.0, 4.76], [-7.693, -3.846, 4.76], [0.0, 0.0, 4.76], [-3.846, -7.693, 4.76], [-7.693, -7.693, 4.76], [-3.835, -1.931, 6.158], [-7.681, -9.612, 6.183], [-7.675, -1.925, 6.122], [-3.809, -9.602, 6.148], [-3.899, -5.768, 6.055], [-7.737, -5.78, 6.08], [-2.002, -5.81, 7.378], [-5.807, -5.76, 7.39], [-1.874, -1.947, 7.513], [-5.782, -1.921, 7.516], [-5.71, -9.606, 7.548], [-9.612, -9.609, 7.593], [-2.0, -3.962, 8.797], [-5.876, -3.897, 8.814], [-5.799, -7.584, 8.866], [-1.738, -0.027, 8.921], [-9.73, -7.579, 8.915], [-5.673, -0.042, 8.945], [-3.921, -9.261, 10.108], [-7.736, -7.047, 10.046], [-7.796, -4.564, 10.152], [-7.522, -11.446, 10.224], [-3.976, -4.146, 10.135], [-4.084, -6.608, 10.422], [-7.505, -0.362, 10.473], [-2.208, -2.171, 10.956], [-6.79, -2.661, 11.996], [-7.596, -9.286, 11.757], [-9.604, -7.174, 12.006], [-6.696, -6.183, 12.397], [-10.373, -10.212, 12.404], [-4.491, -0.674, 12.555], [-8.845, -4.406, 12.677], [-3.881, -4.723, 12.726], [-5.275, -11.011, 12.977], [-4.395, -8.019, 13.209], [-2.298, -2.198, 13.922], [-5.01, -2.775, 14.331], [-6.823, -8.496, 14.322], [-8.597, -6.183, 14.887], [-6.593, -0.406, 14.762], [-7.591, -3.388, 15.105], [-9.502, -9.072, 14.796], [-5.563, -5.861, 15.15], [-7.342, -11.228, 15.25], [-3.206, -7.028, 15.97], [-1.151, -1.02, 16.099], [-3.078, -4.115, 16.082], [-4.764, -9.536, 16.066], [-7.519, -8.229, 17.031], [-5.533, -2.27, 17.02], [-7.192, -5.179, 17.288], [-9.148, -10.835, 17.262], [-4.799, -6.332, 18.077], [-2.872, -0.477, 18.116], [-10.532, -8.651, 18.338], [-8.614, -2.892, 18.248], [-9.578, -5.794, 18.427], [-11.501, -11.508, 18.46], [-5.538, -9.199, 18.832], [-3.617, -3.429, 18.75], [-6.144, -4.002, 19.638], [-8.078, -9.775, 19.716], [-5.188, -1.121, 19.819], [-7.102, -6.914, 19.83], [-7.715, -1.734, 20.703], [-9.647, -7.485, 20.731], [-3.683, -5.148, 21.033], [-5.593, -10.919, 21.115], [-2.726, -2.252, 21.137], [-4.668, -8.044, 21.274], [-8.475, -4.604, 21.353], [-10.382, -10.414, 21.446], [-6.039, -5.761, 22.206], [-7.953, -11.6, 22.261], [-5.714, -2.737, 22.433], [-7.736, -8.531, 22.519], [-2.635, -7.012, 23.398], [-0.774, -1.341, 23.414], [-2.416, -3.919, 23.478], [-4.297, -9.84, 23.576], [-7.712, -5.037, 24.191], [-9.624, -11.021, 24.323]]}, "structure_relaxed_in_r2scan": {"lattice_angstrom": [[-7.693, 0.0, 0.0], [-3.846, -11.539, 0.0], [0.57, 1.255, 39.936]], "species": ["Mg", "Mg", "Mg", "Mg", "Ga", "Ga", "Mg", "Mg", "Mg", "Mg", "Ga", "Mg", "Ga", "Mg", "Mg", "Mg", "Si", "Si", "Mg", "Si", "Mg", "Si", "Si", "Si", "Si", "Si", "Si", "Si", "Si", "Si", "Si", "Si", "Si", "Si", "Si", "Si", "Si", "Si", "Si", "Si", "Si", "Si", "Si", "Si", "Si", "Si", "Si", "Si", "Si", "Si", "Si", "Si", "Si", "Si", "Si", "Si", "Si", "Si", "Si", "Si", "Si", "Si", "Si", "Si", "Si", "Si", "Si", "Si", "Si", "Si", "Si", "Si", "Si", "Si", "Si", "Si", "Si", "Si", "Si", "Si", "Si", "Si", "Si", "Si", "Si", "Si", "Si", "Si", "Si", "Si", "Si", "Si", "Si", "Si", "Si", "Si", "Si", "Si", "Si", "Si", "Si", "Si", "Si", "Si", "Si", "Si", "Si", "Si", "Si", "Si", "Si", "Mg", "Si", "Si", "Si", "Si", "Ga", "Si", "Mg", "Mg", "Mg", "Mg", "Mg", "Ga", "Mg", "Ga", "Mg", "Mg", "Mg", "Mg", "Ga", "Ga", "Mg", "Mg", "Mg", "Mg", "Mg", "Mg", "Ga", "Ga", "Mg", "Mg", "Mg", "Mg", "Ga", "Ga", "Mg", "Mg", "Mg", "Mg", "Mg", "Mg", "Ga", "Ga", "Mg", "Mg", "Mg", "Mg", "Ga", "Ga", "Mg", "Mg", "Mg", "Mg", "Mg", "Mg", "Ga", "Ga", "Mg", "Mg", "Mg", "Mg", "Ga", "Ga", "Mg", "Mg"], "cartesian_positions_angstrom": [[-6.201, -8.814, -15.492], [-4.326, -3.016, -15.344], [-5.251, -5.943, -15.298], [-3.376, -0.185, -15.213], [-6.978, -3.601, -14.656], [-8.808, -9.342, -14.643], [-3.729, -9.928, -14.022], [-1.912, -4.121, -13.872], [-2.685, -7.023, -13.856], [-0.872, -1.334, -13.699], [-5.324, -7.754, -13.154], [-7.378, -6.07, -13.03], [-3.436, -1.85, -12.841], [-9.132, -11.433, -12.706], [-6.322, -10.299, -12.523], [-4.941, -4.25, -12.446], [-7.553, -3.768, -11.66], [-3.856, -11.419, -11.611], [-8.619, -8.262, -11.625], [-3.589, -7.696, -11.438], [-2.398, -3.629, -10.923], [-7.748, -5.82, -10.323], [-7.645, -1.829, -10.271], [-3.818, -1.247, -10.26], [-3.9, -5.732, -10.232], [-7.688, -10.324, -10.125], [-3.832, -9.617, -10.134], [-5.715, -1.873, -8.909], [-5.839, -5.774, -8.905], [-1.946, -5.761, -8.872], [-1.886, -1.826, -8.85], [-5.793, -9.652, -8.83], [-9.59, -9.691, -8.802], [-5.757, -3.838, -7.557], [-5.807, -7.683, -7.515], [-1.93, -3.824, -7.513], [-9.592, -7.7, -7.505], [-5.769, -0.039, -7.43], [-5.726, -11.51, -7.416], [-7.694, -7.691, -6.117], [-7.679, -3.826, -6.157], [-3.855, -7.702, -6.155], [-3.857, -3.84, -6.144], [-3.834, -0.008, -6.103], [0.024, -0.008, -6.072], [-7.693, -5.77, -4.76], [-7.693, -1.923, -4.76], [-3.846, -5.77, -4.76], [-3.846, -1.923, -4.76], [-7.693, -9.616, -4.76], [-3.846, -9.616, -4.76], [-5.77, -9.616, -3.4], [-5.77, -5.77, -3.4], [-9.616, -9.616, -3.4], [-1.923, -5.77, -3.4], [-1.923, -1.923, -3.4], [-5.77, -1.923, -3.4], [-5.77, -7.693, -2.04], [-5.77, -3.846, -2.04], [-9.616, -7.693, -2.04], [-1.923, -3.846, -2.04], [-1.923, 0.0, -2.04], [-5.77, 0.0, -2.04], [0.0, 0.0, -0.68], [-3.846, -7.693, -0.68], [-3.846, 0.0, -0.68], [-7.693, -7.693, -0.68], [-7.693, -3.846, -0.68], [-3.846, -3.846, -0.68], [-3.846, -9.616, 0.68], [-3.846, -5.77, 0.68], [-7.693, -9.616, 0.68], [-7.693, -5.77, 0.68], [-7.693, -1.923, 0.68], [-3.846, -1.923, 0.68], [-5.77, -1.923, 2.04], [-9.616, -9.616, 2.04], [-1.923, -1.923, 2.04], [-5.77, -9.616, 2.04], [-5.77, -5.77, 2.04], [-1.923, -5.77, 2.04], [-5.77, 0.0, 3.4], [-9.616, -7.693, 3.4], [-1.923, 0.0, 3.4], [-5.77, -7.693, 3.4], [-5.77, -3.846, 3.4], [-1.923, -3.846, 3.4], [-3.846, -3.846, 4.76], [-3.846, 0.0, 4.76], [-7.693, -3.846, 4.76], [0.0, 0.0, 4.76], [-3.846, -7.693, 4.76], [-7.693, -7.693, 4.76], [-3.833, -1.931, 6.156], [-7.681, -9.611, 6.182], [-7.674, -1.923, 6.118], [-3.811, -9.6, 6.152], [-3.905, -5.765, 6.059], [-7.729, -5.782, 6.077], [-1.995, -5.812, 7.368], [-5.812, -5.756, 7.406], [-1.872, -1.923, 7.511], [-5.78, -1.921, 7.511], [-5.715, -9.603, 7.553], [-9.608, -9.598, 7.591], [-2.008, -3.953, 8.764], [-5.896, -3.887, 8.831], [-5.787, -7.583, 8.878], [-1.728, -0.016, 8.947], [-9.737, -7.565, 8.92], [-5.678, -0.039, 8.932], [-3.885, -9.267, 10.126], [-7.736, -7.038, 10.042], [-7.832, -4.565, 10.161], [-7.531, -11.477, 10.23], [-3.97, -4.177, 10.101], [-4.082, -6.623, 10.468], [-7.484, -0.37, 10.484], [-2.236, -2.208, 10.975], [-6.822, -2.655, 12.052], [-7.645, -9.298, 11.778], [-9.593, -7.165, 12.039], [-6.703, -6.225, 12.422], [-10.398, -10.216, 12.414], [-4.517, -0.674, 12.569], [-8.844, -4.447, 12.698], [-3.891, -4.697, 12.714], [-5.281, -10.988, 13.111], [-4.395, -7.991, 13.253], [-2.31, -2.217, 13.935], [-5.023, -2.766, 14.314], [-6.849, -8.489, 14.326], [-8.602, -6.192, 14.927], [-6.593, -0.401, 14.796], [-7.606, -3.391, 15.139], [-9.516, -9.092, 14.83], [-5.574, -5.789, 15.156], [-7.374, -11.235, 15.279], [-3.25, -7.025, 15.895], [-1.158, -1.002, 16.09], [-3.064, -4.1, 16.08], [-4.773, -9.552, 16.072], [-7.524, -8.241, 17.052], [-5.524, -2.298, 17.01], [-7.209, -5.184, 17.314], [-9.158, -10.832, 17.281], [-4.804, -6.339, 18.066], [-2.866, -0.481, 18.126], [-10.538, -8.657, 18.324], [-8.616, -2.88, 18.243], [-9.588, -5.809, 18.408], [-11.508, -11.509, 18.463], [-5.546, -9.196, 18.851], [-3.623, -3.42, 18.729], [-6.124, -4.008, 19.628], [-8.072, -9.778, 19.718], [-5.18, -1.115, 19.796], [-7.111, -6.909, 19.81], [-7.677, -1.719, 20.714], [-9.631, -7.494, 20.72], [-3.657, -5.133, 21.028], [-5.579, -10.916, 21.119], [-2.698, -2.253, 21.108], [-4.651, -8.046, 21.277], [-8.457, -4.57, 21.333], [-10.377, -10.431, 21.429], [-6.03, -5.727, 22.159], [-7.938, -11.63, 22.248], [-5.686, -2.728, 22.418], [-7.718, -8.516, 22.511], [-2.611, -7.044, 23.391], [-0.761, -1.366, 23.394], [-2.404, -3.909, 23.455], [-4.27, -9.873, 23.589], [-7.707, -5.052, 24.157], [-9.592, -11.035, 24.306]]}}, {"contact_face": "(011)", "contact_strains_percent": [5.8, -5.0], "area_angstrom2": 103.6, "formula": "Ga20Mg53Si112", "electron_barrier_eV": 0.23, "hole_barrier_eV": 0.89, "interface_energy_J_per_m2": 0.82, "k_mesh": [4, 2, 1], "largest_force_eV_per_angstrom": 0.029, "relaxation_settled": true, "thickest_mixed_layer_angstrom": 0.6, "contact_atoms": 73, "contact_atoms_over_3.6_angstrom_from_the_semiconductors": 48, "structure_from_the_learned_potential": {"lattice_angstrom": [[3.846, 7.693, 0.0], [-11.539, 3.846, 0.0], [-3.323, -2.219, 36.146]], "species": ["Mg", "Mg", "Ga", "Ga", "Mg", "Mg", "Mg", "Mg", "Mg", "Mg", "Mg", "Mg", "Ga", "Ga", "Mg", "Mg", "Mg", "Si", "Si", "Si", "Si", "Si", "Si", "Si", "Mg", "Si", "Si", "Si", "Si", "Si", "Si", "Si", "Si", "Si", "Si", "Si", "Si", "Si", "Si", "Si", "Si", "Si", "Si", "Si", "Si", "Si", "Si", "Si", "Si", "Si", "Si", "Si", "Si", "Si", "Si", "Si", "Si", "Si", "Si", "Si", "Si", "Si", "Si", "Si", "Si", "Si", "Si", "Si", "Si", "Si", "Si", "Si", "Si", "Si", "Si", "Si", "Si", "Si", "Si", "Si", "Si", "Si", "Si", "Si", "Si", "Si", "Si", "Si", "Si", "Si", "Si", "Si", "Si", "Si", "Si", "Si", "Si", "Si", "Si", "Si", "Si", "Si", "Si", "Si", "Si", "Si", "Si", "Si", "Si", "Si", "Si", "Si", "Si", "Si", "Si", "Si", "Si", "Si", "Si", "Si", "Si", "Si", "Si", "Mg", "Si", "Si", "Si", "Si", "Si", "Si", "Si", "Ga", "Mg", "Mg", "Ga", "Mg", "Mg", "Mg", "Mg", "Ga", "Mg", "Ga", "Mg", "Mg", "Mg", "Ga", "Ga", "Mg", "Mg", "Mg", "Mg", "Mg", "Mg", "Mg", "Mg", "Ga", "Ga", "Mg", "Mg", "Ga", "Ga", "Mg", "Mg", "Mg", "Mg", "Mg", "Mg", "Mg", "Mg", "Ga", "Ga", "Mg", "Mg", "Ga", "Ga", "Mg", "Mg", "Mg", "Mg", "Mg", "Mg", "Mg", "Mg", "Ga", "Ga"], "cartesian_positions_angstrom": [[-6.007, 7.059, -14.265], [-2.059, 1.306, -14.145], [-8.713, 7.377, -13.513], [-0.949, 9.203, -13.591], [-6.02, 4.087, -13.57], [1.638, 6.032, -13.465], [-6.888, 9.581, -12.941], [-0.062, 3.438, -12.551], [-3.662, 9.011, -12.715], [-1.524, 6.49, -12.662], [-3.227, 3.6, -12.564], [-9.144, 4.714, -12.509], [-4.23, 6.202, -12.301], [-0.374, 0.15, -11.906], [-6.677, 7.053, -11.404], [0.664, 8.224, -11.446], [-9.465, 7.562, -10.75], [0.044, 5.757, -10.513], [-7.638, 9.556, -10.335], [-7.712, 2.642, -10.295], [-0.016, 1.934, -10.288], [-3.848, 5.006, -10.126], [-3.795, 2.603, -10.031], [-7.778, 5.072, -10.087], [-3.787, 7.695, -9.899], [-1.817, 5.702, -8.978], [1.914, 5.826, -8.972], [-5.796, 2.079, -8.894], [-5.76, 9.685, -8.912], [-5.795, 5.621, -8.833], [-1.862, 2.043, -8.81], [-9.688, 5.629, -8.786], [-1.927, 7.708, -7.616], [-5.744, 7.681, -7.572], [1.937, 3.854, -7.556], [1.902, 7.731, -7.538], [-1.84, 3.913, -7.42], [-9.683, 3.778, -7.376], [-5.784, 3.827, -7.336], [-0.072, -0.01, -6.094], [0.068, 3.857, -6.102], [-7.734, 3.845, -6.068], [-7.679, 7.694, -6.173], [-0.016, 7.696, -6.169], [-3.799, 3.852, -6.093], [-3.828, 7.686, -6.172], [0.0, 1.923, -4.76], [0.0, 5.77, -4.76], [-7.693, 5.77, -4.76], [-7.693, 9.616, -4.76], [-3.846, 1.923, -4.76], [-3.846, 5.77, -4.76], [-3.846, 9.616, -4.76], [-5.77, 9.616, -3.4], [-9.616, 5.77, -3.4], [-5.77, 1.923, -3.4], [-5.77, 5.77, -3.4], [1.923, 5.77, -3.4], [-1.923, 1.923, -3.4], [-1.923, 5.77, -3.4], [-9.616, 3.846, -2.04], [-9.616, 7.693, -2.04], [-5.77, 3.846, -2.04], [-5.77, 7.693, -2.04], [1.923, 7.693, -2.04], [-1.923, 3.846, -2.04], [-1.923, 7.693, -2.04], [-3.846, 7.693, -0.68], [-7.693, 3.846, -0.68], [0.0, 7.693, -0.68], [-3.846, 3.846, -0.68], [-7.693, 7.693, -0.68], [0.0, 0.0, -0.68], [0.0, 3.846, -0.68], [-3.846, 9.616, 0.68], [-7.693, 5.77, 0.68], [-3.846, 1.923, 0.68], [-3.846, 5.77, 0.68], [-7.693, 9.616, 0.68], [0.0, 1.923, 0.68], [0.0, 5.77, 0.68], [-1.923, 5.77, 2.04], [-5.77, 1.923, 2.04], [1.923, 5.77, 2.04], [-1.923, 1.923, 2.04], [-5.77, 5.77, 2.04], [-5.77, 9.616, 2.04], [-9.616, 5.77, 2.04], [-1.923, 7.693, 3.4], [-5.77, 3.846, 3.4], [1.923, 7.693, 3.4], [-1.923, 3.846, 3.4], [-5.77, 7.693, 3.4], [-9.616, 3.846, 3.4], [-9.616, 7.693, 3.4], [0.0, 3.846, 4.76], [0.0, 7.693, 4.76], [-7.693, 7.693, 4.76], [0.0, 0.0, 4.76], [-3.846, 3.846, 4.76], [-3.846, 7.693, 4.76], [-7.693, 3.846, 4.76], [0.064, 5.78, 6.134], [-3.935, 1.908, 6.131], [-7.67, 9.616, 6.188], [-0.068, 1.918, 6.079], [-3.78, 5.777, 6.099], [-3.862, 9.616, 6.179], [-7.692, 5.766, 6.06], [-9.649, 5.74, 7.336], [-5.748, 5.787, 7.36], [-2.0, 1.925, 7.43], [-1.84, 5.792, 7.476], [-1.976, 9.587, 7.594], [1.963, 5.786, 7.605], [-5.766, 9.592, 7.642], [-1.915, 3.842, 8.773], [-5.766, 3.945, 8.789], [-9.64, 7.548, 8.797], [1.946, 7.821, 8.963], [-9.631, 3.99, 8.924], [-1.906, 7.628, 8.967], [-5.726, 7.514, 8.956], [-7.57, 9.663, 9.855], [-3.817, 4.394, 10.064], [-0.046, 3.311, 10.085], [-7.748, 6.888, 10.104], [-7.654, 4.363, 10.172], [0.018, 7.998, 10.315], [-3.806, 6.9, 10.285], [0.017, 0.897, 10.331], [-4.238, 2.354, 11.667], [2.013, 6.817, 12.023], [-3.325, 9.892, 11.985], [-8.163, 8.231, 12.111], [-5.609, 4.822, 12.164], [0.606, 4.106, 12.43], [-8.718, 5.466, 12.489], [-1.048, 7.247, 12.565], [-3.817, 7.092, 12.791], [-2.604, 4.407, 12.906], [0.119, 1.084, 12.952], [-6.44, 10.092, 13.106], [-2.465, 1.517, 13.687], [-6.322, 7.173, 13.879], [-7.15, 4.26, 14.462], [0.512, 6.103, 14.518], [-5.144, 2.423, 14.429], [-9.027, 8.136, 14.833], [-4.095, 9.068, 14.903], [-0.29, 3.16, 15.043], [-2.106, 6.47, 15.203], [-9.688, 4.537, 15.236], [-4.877, 5.164, 15.711], [2.878, 7.228, 15.51], [-2.861, 3.45, 15.81], [-6.675, 9.266, 15.919], [-7.407, 6.315, 16.519], [0.242, 8.276, 16.374], [-2.38, 8.47, 17.192], [-10.071, 6.564, 17.218], [-7.461, 3.266, 17.37], [0.282, 5.25, 17.369], [-5.065, 8.05, 17.698], [-1.3, 2.394, 17.783], [-2.924, 5.694, 17.946], [-10.666, 3.818, 17.943], [-4.471, 2.827, 18.3], [-8.276, 8.659, 18.362], [-5.688, 5.299, 18.502], [1.995, 7.324, 18.462], [-8.364, 5.581, 19.21], [-0.656, 7.526, 19.208], [-5.188, 10.448, 19.837], [-1.291, 4.737, 19.89], [-3.282, 8.537, 20.185], [0.57, 2.827, 20.152], [-6.01, 7.248, 20.444], [-2.249, 1.539, 20.52], [-3.87, 4.902, 20.69], [-7.753, 10.755, 20.73], [-6.688, 3.806, 20.97], [1.064, 5.772, 20.989], [-4.772, 1.959, 21.353], [-8.484, 7.768, 21.204]]}, "structure_relaxed_in_r2scan": {"lattice_angstrom": [[3.846, 7.693, 0.0], [-11.539, 3.846, 0.0], [-3.318, -2.172, 36.182]], "species": ["Mg", "Mg", "Ga", "Ga", "Mg", "Mg", "Mg", "Mg", "Mg", "Mg", "Mg", "Mg", "Ga", "Ga", "Mg", "Mg", "Mg", "Si", "Si", "Si", "Si", "Si", "Si", "Si", "Mg", "Si", "Si", "Si", "Si", "Si", "Si", "Si", "Si", "Si", "Si", "Si", "Si", "Si", "Si", "Si", "Si", "Si", "Si", "Si", "Si", "Si", "Si", "Si", "Si", "Si", "Si", "Si", "Si", "Si", "Si", "Si", "Si", "Si", "Si", "Si", "Si", "Si", "Si", "Si", "Si", "Si", "Si", "Si", "Si", "Si", "Si", "Si", "Si", "Si", "Si", "Si", "Si", "Si", "Si", "Si", "Si", "Si", "Si", "Si", "Si", "Si", "Si", "Si", "Si", "Si", "Si", "Si", "Si", "Si", "Si", "Si", "Si", "Si", "Si", "Si", "Si", "Si", "Si", "Si", "Si", "Si", "Si", "Si", "Si", "Si", "Si", "Si", "Si", "Si", "Si", "Si", "Si", "Si", "Si", "Si", "Si", "Si", "Si", "Mg", "Si", "Si", "Si", "Si", "Si", "Si", "Si", "Ga", "Mg", "Mg", "Ga", "Mg", "Mg", "Mg", "Mg", "Ga", "Mg", "Ga", "Mg", "Mg", "Mg", "Ga", "Ga", "Mg", "Mg", "Mg", "Mg", "Mg", "Mg", "Mg", "Mg", "Ga", "Ga", "Mg", "Mg", "Ga", "Ga", "Mg", "Mg", "Mg", "Mg", "Mg", "Mg", "Mg", "Mg", "Ga", "Ga", "Mg", "Mg", "Ga", "Ga", "Mg", "Mg", "Mg", "Mg", "Mg", "Mg", "Mg", "Mg", "Ga", "Ga"], "cartesian_positions_angstrom": [[-6.018, 7.03, -14.291], [-2.063, 1.274, -14.171], [-8.728, 7.338, -13.543], [-0.94, 9.201, -13.633], [-6.046, 4.067, -13.634], [1.612, 5.987, -13.553], [-6.94, 9.551, -12.972], [-0.081, 3.421, -12.563], [-3.654, 9.019, -12.725], [-1.529, 6.491, -12.684], [-3.264, 3.586, -12.598], [-9.152, 4.699, -12.53], [-4.22, 6.244, -12.289], [-0.379, 0.128, -11.903], [-6.713, 7.012, -11.457], [0.67, 8.24, -11.452], [-9.492, 7.593, -10.797], [0.022, 5.782, -10.489], [-7.632, 9.549, -10.323], [-7.718, 2.668, -10.292], [-0.01, 1.918, -10.286], [-3.853, 5.021, -10.098], [-3.794, 2.628, -10.016], [-7.774, 5.082, -10.036], [-3.751, 7.719, -9.933], [-1.827, 5.694, -8.949], [1.912, 5.842, -8.981], [-5.791, 2.078, -8.886], [-5.762, 9.689, -8.902], [-5.789, 5.606, -8.793], [-1.854, 2.054, -8.806], [-9.702, 5.645, -8.769], [-1.924, 7.707, -7.599], [-5.751, 7.683, -7.563], [1.932, 3.873, -7.554], [1.907, 7.74, -7.543], [-1.842, 3.905, -7.401], [-9.674, 3.782, -7.372], [-5.782, 3.812, -7.319], [-0.071, -0.009, -6.095], [0.069, 3.858, -6.095], [-7.734, 3.842, -6.062], [-7.69, 7.697, -6.17], [-0.007, 7.697, -6.168], [-3.799, 3.848, -6.084], [-3.832, 7.688, -6.169], [0.0, 1.923, -4.76], [0.0, 5.77, -4.76], [-7.693, 5.77, -4.76], [-7.693, 9.616, -4.76], [-3.846, 1.923, -4.76], [-3.846, 5.77, -4.76], [-3.846, 9.616, -4.76], [-5.77, 9.616, -3.4], [-9.616, 5.77, -3.4], [-5.77, 1.923, -3.4], [-5.77, 5.77, -3.4], [1.923, 5.77, -3.4], [-1.923, 1.923, -3.4], [-1.923, 5.77, -3.4], [-9.616, 3.846, -2.04], [-9.616, 7.693, -2.04], [-5.77, 3.846, -2.04], [-5.77, 7.693, -2.04], [1.923, 7.693, -2.04], [-1.923, 3.846, -2.04], [-1.923, 7.693, -2.04], [-3.846, 7.693, -0.68], [-7.693, 3.846, -0.68], [0.0, 7.693, -0.68], [-3.846, 3.846, -0.68], [-7.693, 7.693, -0.68], [0.0, 0.0, -0.68], [0.0, 3.846, -0.68], [-3.846, 9.616, 0.68], [-7.693, 5.77, 0.68], [-3.846, 1.923, 0.68], [-3.846, 5.77, 0.68], [-7.693, 9.616, 0.68], [0.0, 1.923, 0.68], [0.0, 5.77, 0.68], [-1.923, 5.77, 2.04], [-5.77, 1.923, 2.04], [1.923, 5.77, 2.04], [-1.923, 1.923, 2.04], [-5.77, 5.77, 2.04], [-5.77, 9.616, 2.04], [-9.616, 5.77, 2.04], [-1.923, 7.693, 3.4], [-5.77, 3.846, 3.4], [1.923, 7.693, 3.4], [-1.923, 3.846, 3.4], [-5.77, 7.693, 3.4], [-9.616, 3.846, 3.4], [-9.616, 7.693, 3.4], [0.0, 3.846, 4.76], [0.0, 7.693, 4.76], [-7.693, 7.693, 4.76], [0.0, 0.0, 4.76], [-3.846, 3.846, 4.76], [-3.846, 7.693, 4.76], [-7.693, 3.846, 4.76], [0.056, 5.78, 6.132], [-3.931, 1.907, 6.133], [-7.677, 9.616, 6.184], [-0.072, 1.916, 6.072], [-3.782, 5.776, 6.097], [-3.855, 9.615, 6.172], [-7.694, 5.769, 6.056], [-9.656, 5.735, 7.316], [-5.751, 5.791, 7.347], [-1.993, 1.917, 7.434], [-1.848, 5.795, 7.474], [-1.978, 9.576, 7.589], [1.951, 5.791, 7.59], [-5.76, 9.592, 7.618], [-1.923, 3.843, 8.768], [-5.765, 3.945, 8.762], [-9.644, 7.547, 8.761], [1.943, 7.822, 8.978], [-9.632, 3.988, 8.894], [-1.917, 7.622, 8.974], [-5.72, 7.514, 8.948], [-7.556, 9.647, 9.888], [-3.832, 4.384, 10.038], [-0.039, 3.328, 10.054], [-7.758, 6.872, 10.065], [-7.654, 4.379, 10.133], [0.009, 8.023, 10.306], [-3.81, 6.871, 10.3], [0.026, 0.902, 10.306], [-4.226, 2.386, 11.69], [2.007, 6.765, 12.081], [-3.313, 9.926, 12.04], [-8.145, 8.196, 12.106], [-5.57, 4.814, 12.222], [0.616, 4.037, 12.436], [-8.695, 5.422, 12.497], [-1.052, 7.257, 12.561], [-3.786, 7.063, 12.814], [-2.571, 4.405, 13.022], [0.131, 1.055, 12.911], [-6.42, 10.078, 13.136], [-2.449, 1.518, 13.682], [-6.3, 7.192, 13.873], [-7.144, 4.25, 14.471], [0.486, 6.074, 14.495], [-5.141, 2.397, 14.485], [-9.022, 8.133, 14.824], [-4.085, 9.07, 14.926], [-0.282, 3.152, 15.057], [-2.089, 6.518, 15.233], [-9.682, 4.533, 15.244], [-4.854, 5.192, 15.684], [2.88, 7.228, 15.509], [-2.854, 3.446, 15.832], [-6.665, 9.258, 15.931], [-7.397, 6.312, 16.516], [0.257, 8.285, 16.388], [-2.368, 8.512, 17.203], [-10.065, 6.587, 17.217], [-7.457, 3.285, 17.373], [0.277, 5.256, 17.352], [-5.062, 8.063, 17.718], [-1.298, 2.41, 17.801], [-2.93, 5.714, 17.953], [-10.672, 3.838, 17.952], [-4.447, 2.858, 18.301], [-8.246, 8.681, 18.352], [-5.697, 5.294, 18.5], [1.981, 7.314, 18.461], [-8.373, 5.59, 19.212], [-0.664, 7.538, 19.217], [-5.208, 10.452, 19.846], [-1.302, 4.756, 19.883], [-3.3, 8.537, 20.207], [0.532, 2.812, 20.177], [-6.016, 7.234, 20.438], [-2.255, 1.511, 20.525], [-3.885, 4.927, 20.683], [-7.767, 10.791, 20.732], [-6.708, 3.823, 20.996], [1.064, 5.792, 20.98], [-4.768, 1.994, 21.382], [-8.486, 7.783, 21.222]]}}, {"contact_face": "(010)", "contact_strains_percent": [1.9, -6.9], "area_angstrom2": 118.4, "formula": "Ga26Mg72Si136", "electron_barrier_eV": 0.33, "hole_barrier_eV": 0.79, "interface_energy_J_per_m2": 0.83, "rough_electron_barriers_at_the_semiconductors_upper_and_lower_faces_from_the_field_in_its_middle_eV": [0.12, 0.54], "k_mesh": [4, 2, 1], "largest_force_eV_per_angstrom": 0.046, "relaxation_settled": true, "thickest_mixed_layer_angstrom": 0.5, "contact_atoms": 98, "contact_atoms_over_3.6_angstrom_from_the_semiconductors": 72, "structure_from_the_learned_potential": {"lattice_angstrom": [[3.846, 7.693, 0.0], [-11.539, 7.693, 0.0], [3.433, -6.495, 39.83]], "species": ["Mg", "Mg", "Mg", "Mg", "Mg", "Mg", "Ga", "Ga", "Ga", "Ga", "Ga", "Ga", "Mg", "Mg", "Mg", "Mg", "Ga", "Mg", "Mg", "Mg", "Mg", "Mg", "Mg", "Mg", "Si", "Si", "Si", "Si", "Si", "Si", "Si", "Si", "Si", "Si", "Si", "Si", "Si", "Si", "Si", "Si", "Si", "Si", "Si", "Si", "Si", "Si", "Si", "Si", "Si", "Si", "Si", "Si", "Si", "Si", "Si", "Si", "Si", "Si", "Si", "Si", "Si", "Si", "Si", "Si", "Si", "Si", "Si", "Si", "Si", "Si", "Si", "Si", "Si", "Si", "Si", "Si", "Si", "Si", "Si", "Si", "Si", "Si", "Si", "Si", "Si", "Si", "Si", "Si", "Si", "Si", "Si", "Si", "Si", "Si", "Si", "Si", "Si", "Si", "Si", "Si", "Si", "Si", "Si", "Si", "Si", "Si", "Si", "Si", "Si", "Si", "Si", "Si", "Si", "Si", "Si", "Si", "Si", "Si", "Si", "Si", "Si", "Si", "Si", "Si", "Si", "Si", "Si", "Si", "Si", "Si", "Si", "Si", "Si", "Si", "Si", "Si", "Si", "Si", "Si", "Si", "Si", "Si", "Si", "Si", "Si", "Si", "Si", "Si", "Si", "Si", "Si", "Si", "Mg", "Mg", "Si", "Si", "Si", "Si", "Si", "Si", "Si", "Si", "Mg", "Mg", "Mg", "Mg", "Mg", "Ga", "Mg", "Mg", "Mg", "Mg", "Mg", "Mg", "Ga", "Ga", "Ga", "Ga", "Ga", "Ga", "Mg", "Mg", "Mg", "Mg", "Mg", "Mg", "Mg", "Mg", "Mg", "Mg", "Mg", "Mg", "Mg", "Mg", "Mg", "Mg", "Mg", "Mg", "Ga", "Ga", "Ga", "Ga", "Ga", "Ga", "Mg", "Mg", "Mg", "Mg", "Mg", "Mg", "Mg", "Mg", "Mg", "Mg", "Mg", "Mg", "Ga", "Ga", "Ga", "Ga", "Ga", "Ga", "Mg", "Mg", "Mg", "Mg", "Mg", "Mg", "Mg", "Mg", "Mg", "Mg", "Mg", "Mg"], "cartesian_positions_angstrom": [[-2.058, 6.428, -15.933], [-5.319, 8.331, -15.921], [0.472, 1.516, -15.848], [-7.81, 13.438, -15.793], [-4.626, 11.562, -15.763], [-2.871, 3.466, -15.538], [1.779, 8.471, -15.398], [-4.787, 5.571, -15.389], [-0.183, 4.314, -15.296], [-9.144, 6.611, -15.279], [-2.785, 9.286, -15.243], [-7.152, 10.594, -15.23], [-9.554, 11.26, -13.884], [-0.544, 8.406, -13.832], [-6.923, 6.125, -13.686], [-8.344, 8.659, -13.613], [-11.059, 7.623, -13.637], [1.698, 6.443, -13.647], [-3.518, 7.068, -13.558], [-1.772, 11.232, -13.46], [-5.096, 9.674, -13.232], [-6.421, 12.487, -13.13], [-1.072, 2.356, -13.138], [-1.163, 5.303, -12.821], [-3.456, 3.777, -11.906], [-3.981, 11.687, -11.844], [-8.377, 11.538, -11.455], [0.667, 7.647, -11.469], [-7.027, 7.737, -11.444], [0.67, 3.803, -11.413], [3.195, 7.668, -11.418], [-4.617, 7.744, -11.347], [-3.868, 5.661, -10.372], [0.147, 9.692, -10.318], [-3.917, 9.772, -10.306], [-7.676, 5.76, -10.266], [-7.702, 9.642, -10.184], [-7.822, 13.444, -10.135], [0.014, 1.899, -10.137], [0.107, 5.755, -10.131], [-1.894, 9.633, -9.019], [-1.95, 5.801, -8.945], [-5.778, 13.477, -8.91], [-5.748, 5.674, -8.894], [-5.764, 9.72, -8.83], [-9.597, 9.512, -8.798], [-1.913, 1.983, -8.789], [1.919, 5.772, -8.659], [-1.928, 7.731, -7.578], [-5.752, 7.682, -7.567], [-1.916, 11.484, -7.513], [-1.93, 3.918, -7.484], [-5.77, 11.596, -7.465], [-9.61, 7.631, -7.445], [-9.617, 11.473, -7.44], [1.921, 7.746, -7.414], [-7.686, 11.539, -6.105], [-7.683, 15.385, -6.094], [-3.842, 7.698, -6.164], [-3.834, 11.539, -6.127], [-7.657, 7.679, -6.137], [-0.012, 3.847, -6.112], [-0.038, 7.706, -6.13], [-3.854, 3.847, -6.126], [-7.693, 13.462, -4.76], [0.0, 1.923, -4.76], [-3.846, 9.616, -4.76], [-7.693, 5.77, -4.76], [-7.693, 9.616, -4.76], [0.0, 5.77, -4.76], [0.0, 9.616, -4.76], [-3.846, 5.77, -4.76], [-5.77, 9.616, -3.4], [-5.77, 13.462, -3.4], [-1.923, 5.77, -3.4], [-1.923, 9.616, -3.4], [-5.77, 5.77, -3.4], [-9.616, 9.616, -3.4], [1.923, 5.77, -3.4], [-1.923, 1.923, -3.4], [-5.77, 11.539, -2.04], [-9.616, 7.693, -2.04], [-1.923, 7.693, -2.04], [-1.923, 11.539, -2.04], [-5.77, 7.693, -2.04], [-9.616, 11.539, -2.04], [1.923, 7.693, -2.04], [-1.923, 3.846, -2.04], [-3.846, 7.693, -0.68], [-3.846, 11.539, -0.68], [0.0, 3.846, -0.68], [0.0, 7.693, -0.68], [-3.846, 3.846, -0.68], [-7.693, 7.693, -0.68], [-7.693, 11.539, -0.68], [3.846, 7.693, -0.68], [-3.846, 9.616, 0.68], [-7.693, 5.77, 0.68], [0.0, 5.77, 0.68], [0.0, 9.616, 0.68], [-3.846, 5.77, 0.68], [-7.693, 9.616, 0.68], [-7.693, 13.462, 0.68], [0.0, 1.923, 0.68], [-1.923, 5.77, 2.04], [-1.923, 9.616, 2.04], [-9.616, 9.616, 2.04], [1.923, 5.77, 2.04], [-1.923, 1.923, 2.04], [-5.77, 5.77, 2.04], [-5.77, 9.616, 2.04], [-5.77, 13.462, 2.04], [-1.923, 7.693, 3.4], [-1.923, 11.539, 3.4], [-9.616, 11.539, 3.4], [1.923, 7.693, 3.4], [-1.923, 3.846, 3.4], [-5.77, 7.693, 3.4], [-5.77, 11.539, 3.4], [-9.616, 7.693, 3.4], [0.0, 3.846, 4.76], [0.0, 7.693, 4.76], [-7.693, 7.693, 4.76], [-7.693, 11.539, 4.76], [3.846, 7.693, 4.76], [-3.846, 3.846, 4.76], [-3.846, 7.693, 4.76], [-3.846, 11.539, 4.76], [-0.018, 5.77, 6.164], [-0.003, 9.618, 6.078], [-7.687, 9.613, 6.08], [-7.697, 13.46, 6.192], [-0.008, 1.921, 6.056], [-3.849, 5.768, 6.192], [-3.846, 9.616, 6.065], [-7.678, 5.775, 6.172], [-9.634, 9.601, 7.361], [-1.935, 9.625, 7.382], [-1.916, 1.914, 7.382], [-5.752, 9.61, 7.392], [-5.741, 13.456, 7.592], [1.883, 5.758, 7.586], [-1.921, 5.741, 7.611], [-5.773, 5.791, 7.625], [-1.946, 7.804, 8.863], [-9.671, 11.394, 8.855], [-5.722, 11.415, 8.88], [1.942, 7.798, 8.878], [-9.618, 7.805, 8.885], [-1.932, 11.424, 8.909], [-1.944, 3.683, 8.927], [-5.73, 7.849, 8.958], [-7.655, 5.786, 9.799], [-0.028, 5.735, 9.866], [-0.016, 8.456, 10.133], [-7.706, 11.097, 10.121], [-7.734, 8.6, 10.197], [-0.026, 2.984, 10.253], [0.008, 0.427, 10.259], [-3.883, 3.257, 10.275], [-3.831, 10.774, 10.322], [-3.758, 8.3, 10.327], [-8.192, 13.196, 11.881], [-9.166, 6.976, 12.046], [-5.911, 7.878, 12.043], [-1.634, 9.58, 12.157], [-6.2, 4.798, 12.235], [0.74, 4.384, 12.238], [0.502, 7.285, 12.435], [-2.152, 3.648, 12.431], [-8.572, 10.107, 12.468], [-5.382, 11.417, 12.597], [-2.997, 6.815, 12.673], [-0.197, 1.125, 12.841], [-0.772, 5.492, 14.147], [1.325, 9.249, 14.244], [-3.155, 10.701, 14.264], [-5.176, 6.565, 14.312], [-7.56, 11.899, 14.342], [-9.545, 8.241, 14.407], [-7.771, 5.906, 14.724], [-4.42, 3.776, 14.737], [-6.948, 9.018, 14.799], [1.297, 3.332, 14.805], [2.041, 6.382, 14.79], [-1.2, 8.307, 14.833], [-4.105, 8.657, 15.802], [-6.664, 13.856, 15.977], [-1.594, 3.534, 15.918], [-5.361, 11.269, 15.97], [-0.272, 1.013, 16.004], [-2.896, 6.078, 15.931], [-5.723, 6.472, 17.053], [-8.237, 11.594, 17.075], [0.733, 9.0, 17.08], [-2.538, 10.873, 17.051], [-8.937, 8.367, 17.129], [-0.003, 5.763, 17.013], [-6.389, 9.253, 17.623], [2.517, 6.671, 17.621], [-3.878, 4.099, 17.611], [-8.211, 5.566, 17.644], [0.759, 3.02, 17.637], [-1.814, 8.079, 17.602], [-4.104, 8.675, 19.134], [-6.7, 13.795, 19.154], [-1.566, 3.543, 19.133], [-5.37, 11.261, 19.187], [-0.269, 0.984, 19.142], [-2.858, 6.091, 19.173], [-6.026, 4.832, 19.605], [-8.552, 9.992, 19.639], [0.32, 7.358, 19.594], [-7.31, 7.401, 19.669], [1.649, 4.832, 19.656], [-0.913, 9.949, 19.629], [-3.199, 10.521, 21.166], [-9.645, 7.978, 21.127], [-0.695, 5.352, 21.17], [-5.002, 6.835, 21.186], [-7.573, 11.988, 21.21], [-2.448, 1.677, 21.113], [-5.734, 9.657, 21.701], [3.186, 7.043, 21.684], [-3.185, 4.429, 21.749], [-5.084, 12.925, 21.784], [0.087, 2.58, 21.702], [-2.501, 7.717, 21.734], [-6.032, 4.842, 22.795], [-8.611, 9.982, 22.803], [0.348, 7.347, 22.735], [-7.247, 7.466, 22.94], [1.618, 4.788, 22.882], [-0.932, 9.913, 22.897]]}, "structure_relaxed_in_r2scan": {"lattice_angstrom": [[3.846, 7.693, 0.0], [-11.539, 7.693, 0.0], [3.42, -6.51, 39.76]], "species": ["Mg", "Mg", "Mg", "Mg", "Mg", "Mg", "Ga", "Ga", "Ga", "Ga", "Ga", "Ga", "Mg", "Mg", "Mg", "Mg", "Ga", "Mg", "Mg", "Mg", "Mg", "Mg", "Mg", "Mg", "Si", "Si", "Si", "Si", "Si", "Si", "Si", "Si", "Si", "Si", "Si", "Si", "Si", "Si", "Si", "Si", "Si", "Si", "Si", "Si", "Si", "Si", "Si", "Si", "Si", "Si", "Si", "Si", "Si", "Si", "Si", "Si", "Si", "Si", "Si", "Si", "Si", "Si", "Si", "Si", "Si", "Si", "Si", "Si", "Si", "Si", "Si", "Si", "Si", "Si", "Si", "Si", "Si", "Si", "Si", "Si", "Si", "Si", "Si", "Si", "Si", "Si", "Si", "Si", "Si", "Si", "Si", "Si", "Si", "Si", "Si", "Si", "Si", "Si", "Si", "Si", "Si", "Si", "Si", "Si", "Si", "Si", "Si", "Si", "Si", "Si", "Si", "Si", "Si", "Si", "Si", "Si", "Si", "Si", "Si", "Si", "Si", "Si", "Si", "Si", "Si", "Si", "Si", "Si", "Si", "Si", "Si", "Si", "Si", "Si", "Si", "Si", "Si", "Si", "Si", "Si", "Si", "Si", "Si", "Si", "Si", "Si", "Si", "Si", "Si", "Si", "Si", "Si", "Mg", "Mg", "Si", "Si", "Si", "Si", "Si", "Si", "Si", "Si", "Mg", "Mg", "Mg", "Mg", "Mg", "Ga", "Mg", "Mg", "Mg", "Mg", "Mg", "Mg", "Ga", "Ga", "Ga", "Ga", "Ga", "Ga", "Mg", "Mg", "Mg", "Mg", "Mg", "Mg", "Mg", "Mg", "Mg", "Mg", "Mg", "Mg", "Mg", "Mg", "Mg", "Mg", "Mg", "Mg", "Ga", "Ga", "Ga", "Ga", "Ga", "Ga", "Mg", "Mg", "Mg", "Mg", "Mg", "Mg", "Mg", "Mg", "Mg", "Mg", "Mg", "Mg", "Ga", "Ga", "Ga", "Ga", "Ga", "Ga", "Mg", "Mg", "Mg", "Mg", "Mg", "Mg", "Mg", "Mg", "Mg", "Mg", "Mg", "Mg"], "cartesian_positions_angstrom": [[-2.043, 6.44, -15.884], [-5.29, 8.336, -15.889], [0.496, 1.581, -15.842], [-7.776, 13.374, -15.807], [-4.633, 11.57, -15.73], [-2.844, 3.475, -15.501], [1.851, 8.497, -15.379], [-4.78, 5.582, -15.338], [-0.143, 4.346, -15.252], [-9.181, 6.602, -15.223], [-2.751, 9.278, -15.233], [-7.16, 10.605, -15.217], [-9.503, 11.249, -13.869], [-0.523, 8.453, -13.82], [-6.94, 6.104, -13.671], [-8.297, 8.649, -13.658], [-11.2, 7.577, -13.719], [1.586, 6.387, -13.741], [-3.535, 7.098, -13.551], [-1.78, 11.238, -13.481], [-5.04, 9.682, -13.233], [-6.47, 12.447, -13.137], [-1.019, 2.384, -13.142], [-1.182, 5.289, -12.808], [-3.453, 3.782, -11.899], [-3.989, 11.683, -11.805], [-8.398, 11.543, -11.394], [0.702, 7.624, -11.471], [-7.032, 7.742, -11.43], [0.681, 3.798, -11.366], [3.212, 7.666, -11.418], [-4.617, 7.746, -11.318], [-3.873, 5.657, -10.362], [0.146, 9.679, -10.334], [-3.91, 9.77, -10.279], [-7.686, 5.767, -10.25], [-7.702, 9.645, -10.162], [-7.821, 13.448, -10.112], [0.011, 1.89, -10.123], [0.116, 5.754, -10.117], [-1.883, 9.622, -9.013], [-1.952, 5.795, -8.944], [-5.782, 13.48, -8.892], [-5.751, 5.679, -8.891], [-5.764, 9.718, -8.822], [-9.599, 9.505, -8.788], [-1.918, 1.97, -8.795], [1.919, 5.776, -8.644], [-1.924, 7.723, -7.577], [-5.752, 7.682, -7.568], [-1.914, 11.482, -7.518], [-1.933, 3.908, -7.493], [-5.774, 11.594, -7.458], [-9.612, 7.632, -7.432], [-9.62, 11.472, -7.44], [1.917, 7.749, -7.408], [-7.692, 11.539, -6.102], [-7.688, 15.386, -6.09], [-3.841, 7.698, -6.166], [-3.832, 11.538, -6.129], [-7.654, 7.68, -6.136], [-0.015, 3.846, -6.115], [-0.039, 7.704, -6.127], [-3.853, 3.846, -6.129], [-7.693, 13.462, -4.76], [0.0, 1.923, -4.76], [-3.846, 9.616, -4.76], [-7.693, 5.77, -4.76], [-7.693, 9.616, -4.76], [0.0, 5.77, -4.76], [0.0, 9.616, -4.76], [-3.846, 5.77, -4.76], [-5.77, 9.616, -3.4], [-5.77, 13.462, -3.4], [-1.923, 5.77, -3.4], [-1.923, 9.616, -3.4], [-5.77, 5.77, -3.4], [-9.616, 9.616, -3.4], [1.923, 5.77, -3.4], [-1.923, 1.923, -3.4], [-5.77, 11.539, -2.04], [-9.616, 7.693, -2.04], [-1.923, 7.693, -2.04], [-1.923, 11.539, -2.04], [-5.77, 7.693, -2.04], [-9.616, 11.539, -2.04], [1.923, 7.693, -2.04], [-1.923, 3.846, -2.04], [-3.846, 7.693, -0.68], [-3.846, 11.539, -0.68], [0.0, 3.846, -0.68], [0.0, 7.693, -0.68], [-3.846, 3.846, -0.68], [-7.693, 7.693, -0.68], [-7.693, 11.539, -0.68], [3.846, 7.693, -0.68], [-3.846, 9.616, 0.68], [-7.693, 5.77, 0.68], [0.0, 5.77, 0.68], [0.0, 9.616, 0.68], [-3.846, 5.77, 0.68], [-7.693, 9.616, 0.68], [-7.693, 13.462, 0.68], [0.0, 1.923, 0.68], [-1.923, 5.77, 2.04], [-1.923, 9.616, 2.04], [-9.616, 9.616, 2.04], [1.923, 5.77, 2.04], [-1.923, 1.923, 2.04], [-5.77, 5.77, 2.04], [-5.77, 9.616, 2.04], [-5.77, 13.462, 2.04], [-1.923, 7.693, 3.4], [-1.923, 11.539, 3.4], [-9.616, 11.539, 3.4], [1.923, 7.693, 3.4], [-1.923, 3.846, 3.4], [-5.77, 7.693, 3.4], [-5.77, 11.539, 3.4], [-9.616, 7.693, 3.4], [0.0, 3.846, 4.76], [0.0, 7.693, 4.76], [-7.693, 7.693, 4.76], [-7.693, 11.539, 4.76], [3.846, 7.693, 4.76], [-3.846, 3.846, 4.76], [-3.846, 7.693, 4.76], [-3.846, 11.539, 4.76], [-0.015, 5.772, 6.164], [-0.011, 9.617, 6.084], [-7.68, 9.611, 6.086], [-7.696, 13.46, 6.175], [-0.007, 1.919, 6.058], [-3.855, 5.77, 6.169], [-3.847, 9.615, 6.072], [-7.681, 5.773, 6.165], [-9.63, 9.594, 7.365], [-1.939, 9.633, 7.405], [-1.919, 1.918, 7.38], [-5.751, 9.603, 7.411], [-5.754, 13.45, 7.563], [1.899, 5.764, 7.566], [-1.936, 5.752, 7.579], [-5.765, 5.787, 7.592], [-1.944, 7.798, 8.869], [-9.666, 11.403, 8.834], [-5.72, 11.424, 8.876], [1.95, 7.802, 8.87], [-9.616, 7.791, 8.887], [-1.948, 11.444, 8.931], [-1.936, 3.705, 8.902], [-5.725, 7.819, 8.96], [-7.668, 5.769, 9.828], [-0.016, 5.747, 9.895], [-0.006, 8.472, 10.117], [-7.705, 11.069, 10.092], [-7.729, 8.609, 10.187], [-0.021, 3.018, 10.234], [0.013, 0.46, 10.251], [-3.868, 3.275, 10.25], [-3.846, 10.742, 10.341], [-3.76, 8.297, 10.325], [-8.17, 13.148, 11.935], [-9.173, 6.956, 12.084], [-5.904, 7.921, 12.069], [-1.557, 9.632, 12.198], [-6.23, 4.81, 12.28], [0.724, 4.393, 12.284], [0.516, 7.309, 12.454], [-2.164, 3.665, 12.481], [-8.549, 10.097, 12.477], [-5.39, 11.37, 12.631], [-2.992, 6.921, 12.753], [-0.208, 1.086, 12.881], [-0.773, 5.534, 14.152], [1.31, 9.263, 14.239], [-3.144, 10.7, 14.272], [-5.195, 6.538, 14.315], [-7.553, 11.904, 14.353], [-9.55, 8.233, 14.399], [-7.777, 5.915, 14.755], [-4.43, 3.797, 14.754], [-6.974, 9.025, 14.826], [1.35, 3.305, 14.82], [2.03, 6.372, 14.796], [-1.183, 8.328, 14.877], [-4.113, 8.658, 15.765], [-6.662, 13.866, 15.961], [-1.593, 3.542, 15.892], [-5.362, 11.268, 16.001], [-0.267, 1.014, 16.019], [-2.9, 6.089, 15.962], [-5.73, 6.493, 17.051], [-8.227, 11.616, 17.092], [0.756, 9.002, 17.108], [-2.542, 10.848, 17.062], [-8.939, 8.36, 17.129], [0.001, 5.762, 17.032], [-6.414, 9.253, 17.629], [2.512, 6.67, 17.617], [-3.88, 4.072, 17.592], [-8.2, 5.579, 17.641], [0.773, 3.043, 17.628], [-1.794, 8.087, 17.619], [-4.112, 8.671, 19.106], [-6.692, 13.801, 19.142], [-1.566, 3.547, 19.114], [-5.358, 11.267, 19.151], [-0.273, 0.988, 19.11], [-2.877, 6.084, 19.13], [-6.019, 4.837, 19.596], [-8.549, 10.0, 19.649], [0.333, 7.362, 19.615], [-7.318, 7.401, 19.659], [1.652, 4.839, 19.657], [-0.901, 9.953, 19.634], [-3.2, 10.515, 21.122], [-9.662, 7.988, 21.104], [-0.694, 5.351, 21.174], [-5.001, 6.852, 21.155], [-7.563, 11.998, 21.21], [-2.445, 1.688, 21.122], [-5.734, 9.664, 21.65], [3.185, 7.028, 21.66], [-3.184, 4.424, 21.708], [-5.088, 12.944, 21.75], [0.1, 2.586, 21.662], [-2.496, 7.723, 21.681], [-6.04, 4.842, 22.697], [-8.607, 9.98, 22.755], [0.348, 7.343, 22.717], [-7.233, 7.475, 22.886], [1.619, 4.786, 22.885], [-0.936, 9.904, 22.866]]}}], "run_times": ["structure search with the learned potential PET-MAD, 3 runs (176 to 234 atoms): 767 to 1,208 s each on 16 vCPUs (AMD EPYC).", "r²SCAN relaxation in our DFT code, 3 runs (176 to 234 atoms): 255 to 730 s each on 16 vCPUs (Intel Xeon).", "r²SCAN single point in our DFT code (176 atoms): 722 s on 16 vCPUs (Intel Xeon).", "r²SCAN single point in our DFT code, 2 runs (185 to 234 atoms): 105 to 369 s each on 16 vCPUs (AMD EPYC, Intel Xeon)."]}